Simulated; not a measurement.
{"formula": "La3YS4", "space_group": "C2/m", "property": "barrier to an atom's migration", "of": {"atom": "S", "mechanism": "interstitial", "path": "the easiest that leads in all three directions"}, "method": {"name": "r²SCAN in a supercell, on paths from nudged elastic bands in the learned potential PET-MAD", "program": "The DFT code, with UPET 0.3.1 and ASE 3.30 for the paths", "known_error": ""}, "notes": ["The barrier is the least energy, above the lowest form of one isolated interstitial, at which the hops that were found join into one network in three directions. The energy to make the interstitial, its binding to other defects, and zero-point motion are left out.", "The supercell has 48 atoms and repeats every 10.8 Å, with the crystal's lattice held. The interstitial is neutral, since the crystal is a metal.", "The potential's own figures and the hops' lengths come from structures that the learned potential PET-MAD relaxed and DFT didn't. The potential was trained on r²SCAN.", "The search follows a limited number of forms and hops, and can miss a lower path.", "Fixed settings of the search for hops, unless a run says otherwise: BFGS relaxes the defect's forms to 0.015 eV/Å or for 150 steps, whichever comes first. Each hop is first relaxed halfway along, in up to 5 of the roomiest ways past the atoms in between. Only hops that may bear on a barrier, and a few more, get a band, by one of those ways. Another way gets one only if its middle lies below that band's top, so a lower way can be missed. A band starts with 5 to 9 images between its ends, and has springs of 1 eV/Å² and the improved tangent. FIRE moves it to 0.3 eV/Å or for 25 steps, and then, with its top image climbing and looser limits for the others, to 0.04 eV/Å or for 80 steps. A band that passes a resting place is split there. A top image that hasn't settled is then moved on its own, by BFGS. A hop is given up if its ends relax to other places, if over 0.12 eV/Å is left on its top image, or if an atom jumps over 2.2 Å between images. In a larger cell BFGS relaxes each form and saddle to 0.01 eV/Å or for 110 steps, with a saddle kept from moving along its unstable mode, or along its band if none is found. It counts as lost there if its fastest atom's distance to one of its 4 nearest neighbours changes by over 0.3 Å. Any band still running 120 minutes into the search is stopped, and so is any relaxation at 180 minutes.", "Fixed settings of the denser bands in PET-MAD: up to 12 hops that still have no saddle, and may decide the easiest path or the barrier that was asked for, get such bands from two starts, and keep the lower. Those have 7 to 35 images between their ends, whatever number the run has set, and springs of 5 eV/Å². FIRE moves them whole for up to 250 steps, and only then do their top images climb, by BFGS. They are given up 220 minutes into the search, and in this potential the search's other two limits on time are 180 minutes longer than usual.", "Fixed settings of DFT's correction of a hop: it takes up to 10 quasi-Newton steps, which start from the potential's force constants and move no atom over 0.2 Å. They end once the next is predicted to change the energy by under 0.02 eV, or 0.06 after the last that is allowed, and that change is added. A saddle whose first forces reach 0.15 eV/Å (rms) is also tested by a step off it, if any step is left."], "caution": "Some of these results are doubtful; see the notes after them.", "values": {"barrier_in_all_three_directions_eV": 1.39, "hops_calculated_in_DFT": [{"between": "form B and form C", "atoms_move_by_Å": [2.47, 2.46], "saddle_above_the_lowest_form_eV": 0.88}, {"between": "form A and form B", "atoms_move_by_Å": [2.53, 2.51], "saddle_above_the_lowest_form_eV": 0.98}, {"between": "form A and form D", "atoms_move_by_Å": [2.64, 2.28], "saddle_above_the_lowest_form_eV": 1.01}, {"between": "form B and form C", "length_Å": 2.73, "direction": "in the ac plane", "saddle_above_the_lowest_form_eV": 1.07}, {"between": "form B and form C", "atoms_move_by_Å": [2.67, 2.43], "saddle_above_the_lowest_form_eV": 1.18}, {"between": "form A and form D", "atoms_move_by_Å": [2.58, 2.52], "saddle_above_the_lowest_form_eV": 1.26}, {"between": "form A and form B", "atoms_move_by_Å": [2.58, 2.51], "saddle_above_the_lowest_form_eV": 1.38}, {"between": "form A and form C", "atoms_move_by_Å": [2.58, 2.43], "saddle_above_the_lowest_form_eV": 1.39}, {"between": "form D and form D", "length_Å": 2.65, "direction": "in the ac plane", "saddle_above_the_lowest_form_eV": 1.4}, {"between": "form A and form D", "atoms_move_by_Å": [2.53, 2.52], "saddle_above_the_lowest_form_eV": 1.43}, {"between": "form C and form D", "length_Å": 2.83, "saddle_above_the_lowest_form_eV": 1.44}, {"between": "form C and form D", "atoms_move_by_Å": [2.46, 2.38], "saddle_above_the_lowest_form_eV": 1.54}, {"between": "form B and form D", "atoms_move_by_Å": [2.46, 2.28], "saddle_above_the_lowest_form_eV": 1.56}, {"between": "form B and form C", "atoms_move_by_Å": [2.51, 2.43], "saddle_above_the_lowest_form_eV": 1.59}, {"between": "form B and form C", "atoms_move_by_Å": [2.71, 2.46], "saddle_above_the_lowest_form_eV": 1.64}], "energy_above_the_lowest_form_eV": {"form A": 0.0, "form B": 0.11, "form C": 0.12}, "neighbours_of_the_atom_that_moves_farthest": {"at_the_limiting_saddle": "3 La at 2.57 to 2.78 Å and 1 S at 2.64 Å", "nearest_other_atom_there": "S at 3.12 Å", "nearest_La_there_had_they_not_moved": "2.12 to 2.90 Å"}, "by_the_learned_potential_alone": {"barrier_in_all_three_directions_without_size_correction_eV": 1.09, "energies_along_the_limiting_hop_without_size_correction_eV": [0.0, 0.21, 0.77, 1.09, 0.86, 0.36, 0.15], "limiting_hop_bows_by_Å": 0.3}}, "structure": {"cell": {"a": 13.63, "b": 4.092, "c": 7.101, "beta": 100.11}, "sites": [["La", "2a", 0, 0, 0], ["La", "4i", 0.2541, 0, 0.7531], ["Y", "2d", 0, 0.5, 0.5], ["S", "4i", 0.1173, 0, 0.3861], ["S", "4i", 0.3783, 0, 0.1398]], "relaxed_in": "r²SCAN", "starting_structure": "a guess, made by putting other elements into another crystal's structure, and relaxing or resizing it with learned potentials"}, "ground_state": {"method": "r²SCAN", "program": "dft", "energy_above_hull_meV_per_atom": 7, "magnetic_order": "none"}, "notes_on_the_results": {"notes": ["As the potential relaxes it in this supercell, without DFT, the interstitial can rest in several forms. Form A is at (0.19, 0.00, 0.06), with 4 La at 2.62 Å and 4 S at 2.85 to 2.91 Å. Form B, which is 0.13 eV higher, is at (0.57, 0.00, 0.20), with 1 Y at 2.53 Å, 3 La at 2.62 Å and 4 S at 2.85 to 2.93 Å. Form C, which is 0.15 eV higher, is at (0.32, 0.00, 0.44), with 1 Y at 2.54 Å, 3 La at 2.63 Å and 4 S at 2.81 to 2.95 Å. Form D, which is 0.55 eV higher, is at (0.06, 0.00, 0.67), with 2 Y at 2.55 Å, 2 La at 2.65 Å and 4 S at 2.76 to 2.86 Å.", "For the interstitial, DFT's energy is that of a structure which the potential relaxed and DFT didn't, since DFT's forces on it were already small.", "The barrier isn't corrected for the strain between the defect and its periodic copies, which is often worth 0.1 eV. The potential's correction, from a cell of 288 atoms (21.3 Å), wasn't applied, since its energies shift there against each other by up to 0.25 eV, which is more than strain would explain, so the cell's size may matter more than usual. With the larger cell's energies, the potential's own barrier would go from 1.09 to 1.02 eV. No elastic band was run there, and its forms and saddles were only relaxed again, so one of them may have turned into another.", "On the potential's interstitial and saddle, r²SCAN found forces of 0.10 eV/Å (rms). Relaxing the saddle in r²SCAN moved atoms by up to 0.12 Å. That took 1 step for the saddle.", "Of 40 candidate hops, the potential has a finished band for 31. With no correction for the cell's size, it has the limiting hop's top at 1.09 eV. The lowest hops that this calculation left to the potential are one from form B to form B, in which 2 atoms move together, by 2.47 and 2.46 Å, with its top at 0.81 eV; one from form C to form C, in which 2 atoms move together, by 2.46 and 2.46 Å, at 0.82 eV; one from form B to form D, of 2.92 Å, at 1.31 eV. Those with no finished band include one from form C to form C, of 2.98 Å, whose roughly relaxed middle lies at 1.73 eV.", "The easiest path, which crosses the crystal along b, takes 0.88 eV, by a calculation that rests partly on structures which only the potential relaxed.", "In the supercell the potential has 0.84 eV for the saddle that limits its own easiest path, and on the same structures, with no atom moved, a second potential, PET-OMat, has 0.81 eV."]}, "run_times": {"this_property": ["The learned potential PET-MAD, relaxations and nudged elastic bands for an interstitial's hops, then single points of the smaller cell in PET-OMat (49 atoms, at least 31 paths, minima and saddles relaxed again with 289 atoms): 68 min on 16 vCPUs (Intel Xeon).", "The learned potential PET-MAD, finite-difference Hessian to precondition DFT's steps, 18 runs (49 atoms): 23 to 46 s each on 4 vCPUs (AMD EPYC), summing to 10 min.", "r²SCAN single point, 40 runs (49 atoms, 45 k-points): 37 s to 3.3 min each on 16 vCPUs, summing to 62 min.", "Together these used 35 vCPU-hours."]}}